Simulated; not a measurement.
{"formula": "NaBe4SbO7", "space_group": "P6_3mc", "property": "piezoelectric response", "method": {"name": "r²SCAN, from the Berry phases and stresses of strained cells, the Born charges and the vibrations at Γ, at 0 K", "program": "dft", "known_error": "In our tests of r²SCAN on three crystals like wurtzite, d₃₃ was 2 to 20% from the measured one, and a soft crystal's coefficients, or those whose electrons' and atoms' parts largely cancel, can be much further off."}, "notes": ["The coefficients are the independent ones of one domain, in Voigt's notation, with x along a and y in the plane of a and b. e is for a held strain, and d for a free crystal. Both change sign in the inverted crystal.", "The values leave out spin–orbit coupling.", "The remaining notes are on the crystal's structure and ground state.", "The gap in r²SCAN is typically 20 to 30% too narrow, by our tests."], "caution": "Some of these results are doubtful; see the notes after them.", "structure": {"cell": {"a": 5.434, "c": 8.86}, "sites": [["Na", "2b", "1/3", "2/3", 0], ["Be", "2a", 0, 0, 0.0646], ["Be", "6c", 0.1657, 0.8343, 0.3125], ["Sb", "2b", "1/3", "2/3", 0.6254], ["O", "2a", 0, 0, 0.2504], ["O", "6c", 0.1614, 0.8386, 0.4972], ["O", "6c", 0.4954, 0.5046, 0.2544]], "relaxed_in": "r²SCAN", "starting_structure": "a measured one from the Crystallography Open Database"}, "values": {"largest_longitudinal_e_C_per_m2": 0.26, "largest_longitudinal_d_pC_per_N": 0.9, "largest_shear_d_pC_per_N": 1.3, "size_of_hydrostatic_d_pC_per_N": 0.0, "largest_longitudinal_g_mV_m_per_N": 10.4, "largest_thickness_coupling_k2_percent": 0.2, "largest_shear_thickness_coupling_k2_percent": 0.3, "largest_clamped_film_e31f_C_per_m2": 0.23, "largest_harvesting_figure_GPa": 0.59, "e_C_per_m2": {"e15": 0.14, "e31": 0.13, "e33": -0.26}, "d_pC_per_N": {"d15": 1.2, "d31": 0.5, "d33": -0.9}, "elastic_constants_GPa": {"C11": 378, "C12": 117, "C13": 102, "C33": 393, "C44": 115}}, "ground_state": {"method": "r²SCAN", "program": "dft", "energy_above_hull_meV_per_atom": 0, "magnetic_order": "none"}, "notes_on_the_results": {"notes": ["The longitudinal e is largest in size along c, at −0.26 C/m². Of that, −0.37 comes from the electrons with the atoms held, and +0.11 from the atoms' shifts, to which the vibration at 745 cm⁻¹ (53% Be and 46% O, by kinetic energy) gives +0.23.", "A plate's most nearly longitudinal thickness vibration has a coupling k² of up to 0.2%, with the plate's normal along c. Along it, the static permittivity with the cell held is 9.7, and the stiffness against stretching is 393 GPa. A shear thickness vibration's k² is up to 0.3%, with the normal along any direction 31° from c. Its motion is along (x, y, z) = (0.89, 0.00, −0.47) if the normal lies between x and z, with an e of 0.18 C/m² in size and a stiffness at zero field of 135 GPa. The static permittivity along that normal is 9.7.", "In a film that its substrate holds in the plane, the transverse coefficient e₃₁,f, which is the charge on its faces for a stretch in the plane, is up to 0.23 C/m² in size, with the film's normal along any direction 61° from c. With that normal, e₃₁,f is −0.23 C/m² for a stretch along (x, y, z) = (−0.48, 0.00, 0.88) if the normal lies between x and z, against +0.02 for one across that. Of the −0.23, −0.31 comes from the electrons with the atoms held, and +0.08 from the atoms' shifts, to which the vibration at 729 cm⁻¹ (59% Be and 41% O, by kinetic energy) gives +0.24. The harvesting figure e₃₁,f²/ε is up to 0.59 GPa, with the normal along any direction 61° from c, where the film's relative permittivity is 9.8.", "In size, the largest longitudinal d is 0.9 pC/N, along c. The largest voltage coefficient g of a plate with electrodes on its faces, which is d over the free crystal's permittivity, both along its normal, is 10.4 mV m/N, along c. The largest shear coefficient of any cut is 1.3 pC/N in size, with the field along any direction 30° from c, and the shear in a plane that contains the field. The hydrostatic coefficient, which is the polarisation that an equal pressure on all sides gives, is 0.0 pC/N in size. For a field along the polar axis, in whichever sense gives the larger result, the least of the three principal strain coefficients is −0.5 pC/N. That is no further from zero than its error of 0.8 pC/N, so its sign isn't settled."]}, "run_times": {"this_property": ["r²SCAN DFPT Γ-point phonons, permittivity and Born charges with their ground state (26 atoms, 75 k-points, further k-points of its own for the field's response): 66 s on 16 vCPUs (Intel Xeon).", "r²SCAN single point with Berry-phase polarisation, 5 runs (26 atoms, 75 k-points): 14 to 25 s each on 4 vCPUs (Intel Xeon), summing to 99 s.", "Together these used 24 vCPU-minutes."]}}